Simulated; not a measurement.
{"reaction": "Bi(NMe2)3 → BiH(NMe2)2 + MeN=CH2", "what": "β-Hydride elimination from NMe2 in tris(dimethylamido)bismuth, in the gas", "ligands": {"NMe2": "dimethylamido"}, "about": "Each species is calculated as one uncharged molecule in vacuum, in its lowest form found, whatever its form in a real solid, liquid or vapour. Molecules are chosen to fill series, and some have never been made.", "series": ["β-Hydride elimination from NMe2 in M(NMe2)3, in the gas", "β-Hydride elimination from X in BiX3, in the gas"], "method": {"program": "The DFT code, in Gaussian basis sets, with all electrons and scalar relativity (X2C).", "structures": "Shapes, conformers and spins were searched with the learned potential OrbMol-v2. The lowest few of each spin were then relaxed in PBE0-D3(BJ), which also gave the harmonic vibrations. That used x2c-TZVPPall on C and H, and the energies' basis on other atoms.", "energies": "Single points on those structures, each with a search for lower electronic states, in x2c-TZVPPall (quadruple zeta from K on) with added diffuse functions, and with no counterpoise correction. Open shells are unrestricted, and so is a singlet where that lowers it. Each species has the spin that is lowest in ωB97M-V, which is the main method. ωB97M(2) is a double hybrid.", "CCSD(T)": "On restricted Hartree–Fock orbitals, in x2c-TZVPPall, plus MP2's change on going to x2c-QZVPPall with added diffuse functions. Hf to Hg instead have cc-pwCVTZ-PP and cc-pwCVQZ-PP, with core potentials. The valence is correlated, with any shells just under it, and the rest is frozen. It isn't extrapolated to a complete basis.", "thermal_terms": "An ideal gas at 1 bar, of rigid rotors with PBE0-D3(BJ)'s unscaled harmonic vibrations. The entropy of modes under about 100 cm⁻¹ is damped by Grimme's formula. Only one conformer counts, so entropies and free energies of floppy molecules are rough. All the methods share these terms, and the spin–orbit shift.", "charges_and_bond_orders": "Intrinsic charges and spin populations come from the DFT code's own form of intrinsic atomic orbitals, and bond orders are Wiberg–Mayer indices in similar orbitals.", "spin_orbit_coupling": "Its shift is that of self-consistent two-component PBE0, in a triple-zeta basis with spin–orbit core potentials on heavy atoms. A light degenerate radical has its first-order lowering instead, and a free F, Cl or Br atom has its hydride's shift plus that lowering (an atom's from the DFT code's built-in PBE atom)."}, "check_against_measurements": "This kind of step is unchecked, as the check had no such case. On 16 measured enthalpies of reductive elimination (of H2, CH4, SiH4 or a halogen, mostly from groups 13 and 14), ωB97M-V is off by a mean of 11 kJ/mol (3.7%), and passes the marks that were set beforehand.", "check_of_the_search": "Of 139 random reactions that were searched again, with 2.5 times the effort and other random starts, 0 of 263 species and 2 of 32 saddles came out over 4 kJ/mol lower. The largest fall in a barrier was 41 kJ/mol (13%). The reaction enthalpies moved by a mean of 0.1 kJ/mol (0.04%). That leaves out 1 whose repeat hadn't ended.", "products_less_reactants": {"enthalpy_at_298_K_kJ_per_mol": {"ωB97M-V": 95.8, "PBE0-D3(BJ)": 105.8, "r²SCAN-D4": 103.1, "ωB97M(2)": 101.2, "CCSD(T)": 96.7}, "agreement": "The 5 values agree on its sign. They span 10 kJ/mol, or 10% of ωB97M-V's.", "its_parts_kJ_per_mol": {"ωB97M-V electronic energy": 114.8, "spin–orbit shift": -1.9, "PBE0-D3(BJ) zero-point energy": -17.6, "heating to 298 K": 0.4}, "PBE0-D3(BJ)_entropy_at_298_K_J_per_mol_K": 178, "ωB97M-V_Gibbs_energy_at_1_bar_kJ_per_mol": {"298 K": 43, "500 K": 6, "700 K": -31}, "D3(BJ)_dispersion's_part_of_PBE0's_value_kJ_per_mol": 18.6}, "barrier": {"path": "One step, in the reactant's spin, in which a hydrogen moves from the ligand's β carbon to the centre, through a four-membered ring. No other mechanism was searched, and one may be faster.", "search": "It's the lowest found in 32 tries with the learned potential OrbMol-v2, refined in PBE0-D3(BJ). It was followed downhill to both sides in PBE0-D3(BJ) too.", "check_against_measurements": "This reaction counts as unchecked, as the check had too few cases like it. A check on 9 measured activation energies (of β-hydride elimination from alkyls of B, Al and Ga, and of the decay of SiH4, Si2H6 and GeH4) missed its marks, as only 5 gave a saddle in PBE0. With ωB97M-V added for such saddles, 9 of the same cases give one, and ωB97M-V is off by a mean of 10 kJ/mol (6.3%), and most on Si2H6, whose saddle lies under its products. Its changes between like molecules are 83% off, and too few are clear for a verdict.", "from_the_separate_reactants_to_the_saddle_without_tunnelling": {"enthalpy_at_298_K_kJ_per_mol": {"ωB97M-V": 215.7, "PBE0-D3(BJ)": 189.1, "r²SCAN-D4": 168.9, "ωB97M(2)": 211.8, "CCSD(T)": 202.5}, "agreement": "The 5 values agree on its sign. They span 47 kJ/mol, or 22% of ωB97M-V's.", "its_parts_kJ_per_mol": {"ωB97M-V electronic energy": 233.4, "spin–orbit shift": -1.3, "PBE0-D3(BJ) zero-point energy": -15.6, "heating to 298 K": -0.7}, "PBE0-D3(BJ)_entropy_at_298_K_J_per_mol_K": 3, "ωB97M-V_Gibbs_energy_at_1_bar_kJ_per_mol": {"298 K": 215, "500 K": 214, "700 K": 214}, "D3(BJ)_dispersion's_part_of_PBE0's_value_kJ_per_mol": 2.8}, "saddle_in_PBE0-D3(BJ)": {"imaginary_wavenumber_cm⁻¹": 142, "breaking": [{"bond": "C–H", "length_Å": 1.295, "order": 0.58}, {"bond": "Bi–N", "length_Å": 2.872, "order": 0.36}], "forming": [{"bond": "Bi–H", "length_Å": 2.122, "order": 0.33}], "moving_hydrogen's_intrinsic_charge_e": 0.0, "centre's_intrinsic_charge_e": 1.01, "atoms_Å": "Bi 0.000 0.000 0.000; C -1.207 -2.190 -1.828; N -0.144 -1.888 -0.908; C 0.461 -3.057 -0.328; H -0.839 -2.801 -2.664; H -1.630 -1.277 -2.247; H -2.022 -2.751 -1.344; H 1.180 -2.784 0.447; H -0.276 -3.733 0.125; H 1.000 -3.627 -1.097; C -0.050 2.332 -2.034; N 0.244 0.931 -1.918; C 0.523 0.296 -3.173; H -0.236 2.775 -1.049; H -0.942 2.524 -2.648; H 0.783 2.885 -2.491; H 1.352 0.800 -3.691; H -0.340 0.315 -3.856; H 0.805 -0.745 -3.015; C -1.334 -2.396 2.401; N -0.892 -1.033 2.527; C -1.859 -0.148 2.220; H -2.115 -2.635 3.139; H -1.768 -2.624 1.410; H -0.504 -3.084 2.567; H -1.888 0.139 0.958; H -2.912 -0.456 2.310; H -1.694 0.867 2.595"}}, "rates": {"method": "Transition-state theory for this one path, with no tunnelling or recrossing. It's capped where the step or its reverse would outrun the collisions of hard spheres 5 Å across. It's the forward rate alone, in the high-pressure limit, so a small molecule at a reactor's pressure can be far slower, and a surface far faster. The rates aren't checked against measurements, and an error of 10 kJ/mol changes one 8-fold at 300 °C. The methods share their entropies, whose error can be tenfold too, and isn't in the spread.", "200 °C": {"log10_of_the_rate_per_s": {"ωB97M-V": -10.7, "PBE0-D3(BJ)": -7.7, "r²SCAN-D4": -5.5, "ωB97M(2)": -10.2, "CCSD(T)": -9.2}, "spread_across_methods_in_powers_of_ten": 5.2, "in_ωB97M-V": {"set_by": "the saddle", "ΔH_kJ_per_mol": 215, "log10_of_the_prefactor_of_exp(−ΔH/RT)_per_s": 13.1}}, "300 °C": {"log10_of_the_rate_per_s": {"ωB97M-V": -6.4, "PBE0-D3(BJ)": -4.0, "r²SCAN-D4": -2.2, "ωB97M(2)": -6.1, "CCSD(T)": -5.2}, "spread_across_methods_in_powers_of_ten": 4.3, "in_ωB97M-V": {"set_by": "the saddle", "ΔH_kJ_per_mol": 215, "log10_of_the_prefactor_of_exp(−ΔH/RT)_per_s": 13.2}}, "400 °C": {"log10_of_the_rate_per_s": {"ωB97M-V": -3.4, "PBE0-D3(BJ)": -1.4, "r²SCAN-D4": 0.2, "ωB97M(2)": -3.1, "CCSD(T)": -2.4}, "spread_across_methods_in_powers_of_ten": 3.6, "in_ωB97M-V": {"set_by": "the saddle", "ΔH_kJ_per_mol": 215, "log10_of_the_prefactor_of_exp(−ΔH/RT)_per_s": 13.2}}}, "species": [{"species": "Bi(NMe2)3", "name": "tris(dimethylamido)bismuth", "formula": "C6H18BiN3", "spin": "singlet", "starts_relaxed": {"by the learned potential": 32, "by DFT, until clearly higher": 3}, "in_PBE0-D3(BJ)": {"bonds_to_the_centre": [{"ligand": "NMe2", "count": 3, "distances_Å": {"Bi–N": 2.137}, "bond_order": 0.81, "relaxed_force_constant_N_per_m": 213, "ligand's_intrinsic_charge_e": -0.36}], "angles_degrees": {"N–Bi–N": [90, 106]}, "centre's_charge_e": {"intrinsic": 1.09, "Bader": 1.47}, "dipole_moment_D": 1.17, "highest_filled_level_eV": -5.55, "orbital_gap_eV": 4.94, "zero_point_energy_kJ_per_mol": 640.7, "entropy_at_298_K_J_per_mol_K": 519, "strongest_harmonic_infrared_bands_[cm⁻¹,km/mol]": [[967, 296], [2943, 551], [2959, 198], [2999, 250], [3013, 123]], "atoms_Å": "Bi 0.000 0.000 0.000; C 0.393 -1.686 -2.510; N -0.379 -1.662 -1.290; C -0.416 -2.952 -0.644; H 1.422 -2.059 -2.374; H 0.446 -0.687 -2.947; H -0.090 -2.346 -3.242; H -0.962 -2.889 0.300; H -0.938 -3.674 -1.285; H 0.583 -3.372 -0.438; C -0.365 2.731 -1.323; N -0.608 1.331 -1.552; C -1.806 1.092 -2.314; H 0.533 2.877 -0.714; H -1.199 3.244 -0.816; H -0.197 3.255 -2.274; H -1.708 1.516 -3.322; H -2.702 1.541 -1.858; H -1.978 0.019 -2.417; C -3.000 -0.778 0.443; N -1.761 -0.473 1.108; C -1.952 0.247 2.340; H -3.606 -1.455 1.060; H -3.612 0.116 0.244; H -2.804 -1.276 -0.508; H -0.991 0.491 2.803; H -2.511 1.189 2.215; H -2.511 -0.364 3.062"}}, {"species": "BiH(NMe2)2", "name": "bis(dimethylamido)hydridobismuth", "formula": "C4H13BiN2", "spin": "singlet", "starts_relaxed": {"by the learned potential": 32, "by DFT, until clearly higher": 4}, "in_PBE0-D3(BJ)": {"bonds_to_the_centre": [{"ligand": "H", "count": 1, "distances_Å": {"Bi–H": 1.792}, "bond_order": 0.95, "relaxed_force_constant_N_per_m": 193, "ligand's_intrinsic_charge_e": -0.13}, {"ligand": "NMe2", "count": 2, "distances_Å": {"Bi–N": 2.14}, "bond_order": 0.82, "relaxed_force_constant_N_per_m": 203, "ligand's_intrinsic_charge_e": -0.36}], "angles_degrees": {"H–Bi–N": [90], "N–Bi–N": [105]}, "centre's_charge_e": {"intrinsic": 0.85, "Bader": 1.29}, "dipole_moment_D": 0.78, "highest_filled_level_eV": -5.58, "orbital_gap_eV": 4.92, "zero_point_energy_kJ_per_mol": 444.0, "entropy_at_298_K_J_per_mol_K": 437, "strongest_harmonic_infrared_bands_[cm⁻¹,km/mol]": [[1230, 98], [1810, 228], [2948, 162], [2960, 209], [3003, 248]], "atoms_Å": "Bi 0.000 0.000 0.000; H 0.480 1.345 1.084; C 1.347 2.229 -1.735; N 0.279 1.262 -1.705; C 0.081 0.635 -2.988; H 1.112 3.025 -2.455; H 1.473 2.694 -0.756; H 2.317 1.801 -2.034; H 0.978 0.120 -3.370; H -0.730 -0.097 -2.944; H -0.201 1.385 -3.739; C 2.126 -2.151 -0.433; N 1.897 -0.939 0.313; C 3.093 -0.147 0.438; H 1.206 -2.736 -0.522; H 2.512 -1.976 -1.451; H 2.862 -2.783 0.083; H 3.525 0.151 -0.531; H 2.896 0.761 1.010; H 3.867 -0.716 0.972"}}, {"species": "MeN=CH2", "name": "N-methylmethanimine", "formula": "C2H5N", "smiles": "C=NC", "spin": "singlet"}], "run_times": ["search over shapes, conformers and spins, with the learned potential OrbMol-v2, 3 runs (8 to 28 atoms): 23 to 264 s each on 4 vCPUs (AMD EPYC).", "PBE0-D3(BJ) relaxations and vibrations, in the DFT code (28 atoms): 449 s on 16 vCPUs (AMD EPYC).", "single points in four functionals, with PBE0's charges and bond orders, in the DFT code, 2 runs (28 atoms): 146 to 276 s each on 16 vCPUs (AMD EPYC).", "PBE0-D3(BJ) relaxations and vibrations, in the DFT code (20 atoms): 447 s on 8 vCPUs (AMD EPYC).", "single points in four functionals, with PBE0's charges and bond orders, in the DFT code (20 atoms): 175 s on 8 vCPUs (AMD EPYC).", "PBE0-D3(BJ) relaxations and vibrations, in the DFT code (8 atoms): 34 s on 4 vCPUs (AMD EPYC).", "single points in four functionals, with PBE0's charges and bond orders, in the DFT code (8 atoms): 23 s on 4 vCPUs (AMD EPYC).", "PBE0 single points without and with spin–orbit coupling, in the DFT code, 3 runs (20 to 28 atoms): 12 to 36 s each on 8 vCPUs (AMD EPYC).", "CCSD(T) in a triple-zeta basis, and MP2 in a quadruple-zeta one, in the DFT code (28 atoms): 37 s on one H200.", "CCSD(T) in a triple-zeta basis, and MP2 in a quadruple-zeta one, in the DFT code (20 atoms): 232 s on 32 vCPUs (AMD EPYC).", "PBE0 single points without and with spin–orbit coupling, in the DFT code (8 atoms): 4 s on 4 vCPUs (AMD EPYC).", "CCSD(T) in a triple-zeta basis, and MP2 in a quadruple-zeta one, in the DFT code (8 atoms): 6 s on 8 vCPUs (AMD EPYC).", "search for the saddle point, with the learned potential OrbMol-v2 (28 atoms): 1,268 s on 4 vCPUs (AMD EPYC).", "PBE0-D3(BJ) saddle search and vibrations, in the DFT code (28 atoms): 1,066 s on 16 vCPUs (AMD EPYC).", "CCSD(T) in a triple-zeta basis, and MP2 in a quadruple-zeta one, in the DFT code (28 atoms): 47 s on one H100."]}